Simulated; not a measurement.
{"formula": "Ca3MgPa2N6", "space_group": "C2/m", "property": "spin–orbit splittings at the band edges", "method": {"name": "r²SCAN with spin–orbit coupling", "program": "dft", "known_error": "In our tests on 11 semiconductors with no atom heavier than tellurium, r²SCAN's split-off energies were typically 5% under the measured ones (in Carrier and Wei, arXiv:cond-mat/0403409), while its gaps are usually too narrow, and its spin splittings have had only one test against measurement (Sakano et al., arXiv:1205.3005)."}, "notes": ["The bands, and so the gap, were made self-consistent with spin–orbit coupling, with no atom moved.", "The crystal has an inversion, which with time reversal keeps every level twofold, so no band's spins are split.", "Coordinates of k are in the reciprocal axes of the conventional cell.", "The remaining notes are on the crystal's structure and ground state.", "Few compounds of Pa have been made, so a missing competing phase is likelier than usual.", "The gap in r²SCAN is typically 20 to 30% too narrow, by our tests.", "With spin–orbit coupling a gap in r²SCAN is usually too narrow, so it needn't be nearer the real one than the gap without."], "values": {"r²SCAN_gap_without_the_coupling_eV": 1.54, "r²SCAN_gap_with_the_coupling_eV": 1.44, "valence_top_at": "zone-boundary point k = (1, 0, −0.5)", "conduction_bottom_at": "zone-boundary point k = (1, 0, 0)", "valence_spin_splitting_meV": 0, "valence_spin_splitting_coefficient_α_eV_Å": 0, "conduction_spin_splitting_meV": 0, "conduction_spin_splitting_coefficient_α_eV_Å": 0}, "structure": {"cell": {"a": 14.812, "b": 3.538, "c": 6.947, "beta": 104.7}, "sites": [["Ca", "2a", 0, 0, 0], ["Ca", "4i", 0.34, 0, 0.6661], ["Mg", "2c", 0, 0, 0.5], ["Pa", "4i", 0.3401, 0, 0.1839], ["N", "4i", 0.1627, 0, 0.6013], ["N", "4i", 0.1762, 0, 0.0586], ["N", "4i", 0.49, 0, 0.2511]], "relaxed_in": "r²SCAN", "starting_structure": "a calculated one from the Alexandria database"}, "ground_state": {"method": "r²SCAN", "program": "dft", "energy_above_hull_meV_per_atom": 46, "magnetic_order": "none"}, "notes_on_the_results": {"notes": ["Without the coupling, neither edge is a threefold level that lies clear of the other bands, so no split-off energy is given."]}, "run_times": {"this_property": ["r²SCAN+SOC single point with band energies (12 atoms, 60 k-points, with a search for the band edges over many further k-points): 15 s on 16 vCPUs (Intel Xeon)."]}}